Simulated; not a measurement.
{"formula": "Co2GaAl", "space_group": "P4/mmm", "property": "altermagnetism and spin splitting", "method": {"name": "r²SCAN", "program": "dft", "known_error": "Its classing of a given order agreed with a second analysis for all 137 antiferromagnets in our tests, so it is as sure as the calculated order and structure."}, "notes": ["The remaining notes are on the crystal's structure and ground state.", "r²SCAN can give a metal moments that are too large, or that the real one lacks, and can choose the wrong order."], "values": {"is_altermagnet": false, "largest_spin_moment_within_a_sphere_μB": 0.64}, "structure": {"cell": {"a": 2.868, "c": 5.591}, "sites": [["Co", "2g", 0, 0, 0.2491], ["Ga", "1c", 0.5, 0.5, 0], ["Al", "1d", 0.5, 0.5, 0.5]], "relaxed_in": "r²SCAN", "starting_structure": "a calculated one from the Materials Project"}, "ground_state": {"method": "r²SCAN", "program": "dft", "energy_above_hull_meV_per_atom": 0, "magnetic_order": "antiferromagnetic"}, "notes_on_the_results": {"notes": ["In the calculated order, spins are opposed in all of the Co–Co pairs at 2.79 Å and in all at 2.81 Å. The real crystal's pattern can be another.", "It isn't an altermagnet, since an inversion takes one spin's atoms to the other's, which makes the two spins' bands the same at every k-point. None of the orders that were searched is one."]}}